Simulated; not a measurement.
{"formula": "W2SeS3", "space_group": "Pm", "property": "point defect", "of": {"defect": "S on W's site", "site": ["W", "1b", 0.4943, 0.5, 0.9994]}, "method": {"name": "r²SCAN+rVV10 supercell at one k-point, searched from several starting structures in PBEsol, corrected for its size, and set against HSE06's band edges", "program": "VASP 6.6.1, with our DFT code for the band edges and the permittivity, and pydefect 0.10.1 for the correction", "known_error": "This sort of defect wasn't checked systematically, but donors' levels deeper than 0.1 eV were 0.4 eV from measured ones on average, and anion vacancies' 0.6 eV; formation energies were 0.5 eV off for Schottky and Frenkel pairs, nearly all in halides, and a like calculation of neutral oxygen vacancies was 0.8 eV off."}, "notes": ["Charges from +2 to −4 were calculated, in a supercell of 48 atoms whose images lie 9.7 Å apart. There, at one mean-value k-point, away from Γ, VASP relaxed 28 defect structures with PBEsol, and then, with r²SCAN+rVV10, the best at each charge that the defect held. A relaxation stops, often at its first step in the second functional, once it is predicted to gain under 4 meV more in the first or 8 meV in the second, and that gain is counted. One that runs out of steps may have up to 50 meV left. The size correction (after Kumagai and Oba) uses a static permittivity of 5.7 to 13.7 by axis. Of two sites it is on the one that is lowest at a charge of +2, by 0.02 eV in PBEsol. Its other charges were started only there, and on another site its levels may differ.", "Only the nearest neighbours are listed, so longer bonds may be left out.", "The remaining notes are on the crystal's structure and ground state.", "The gap in r²SCAN+rVV10 is typically 20 to 30% too narrow, by our tests.", "With spin–orbit coupling a gap in r²SCAN+rVV10 is usually too narrow, so it needn't be nearer the real one than the gap without."], "caution": "Some of these results are doubtful; see the notes after them.", "values": {"host_band_gap_eV": 1.54, "stable_charges": [0, -1, -2], "transition_levels": [{"charges": "0/-1", "above_valence_band_eV": 0.77, "below_conduction_band_eV": 0.77}, {"charges": "-1/-2", "above_valence_band_eV": 1.25, "below_conduction_band_eV": 0.28}], "formation_energy_with_fermi_level_at_valence_band_top_eV": {"+1": 4.37, "0": 4.23, "-1": 5.0, "-2": 6.25, "-3": 8.26}, "formation_energy_with_fermi_level_in_mid_gap_eV": 4.23, "growth_for_these_energies": {"favours_the_defect": "most", "chemical_potentials_from_elements_at_0_K_eV": {"S": -0.45, "W": -1.84}, "in_equilibrium_with": ["elemental Se", "solid WS₂ from the Materials Project"]}, "opposite_growth": {"chemical_potentials_from_elements_at_0_K_eV": {"S": -1.38, "W": 0.0}, "in_equilibrium_with": ["elemental W", "solid WSe₂ from the Materials Project"], "adds_to_formation_energy_eV": 2.76}, "unpaired_electrons": {"0": 0, "-1": 1, "-2": 0}, "capture_of_a_carrier": {"charge_before": -1, "captures": "hole", "zero_phonon_line_eV": 0.77, "relaxation_energy_eV": 0.03, "mean_phonon_energy_meV": null, "huang_rhys_factor": null, "classical_barrier_to_nonradiative_capture_eV": null, "emission_peak_if_radiative_eV": 0.74, "emission_width_at_300_K_eV": 0.09}}, "structure": {"cell": {"a": 5.544, "b": 3.204, "c": 7.343, "beta": 120.31}, "sites": [["W", "1a", 0, 0, 0], ["W", "1b", 0.4943, 0.5, 0.9994], ["Se", "1a", 0.8442, 0, 0.2696], ["S", "1a", 0.5032, 0, 0.758], ["S", "1b", -0.0016, 0.5, 0.7539], ["S", "1b", 0.3274, 0.5, 0.2443]], "relaxed_in": "r²SCAN+rVV10", "starting_structure": "a calculated one from the Open Quantum Materials Database"}, "ground_state": {"method": "r²SCAN+rVV10", "program": "our DFT code", "energy_above_hull_meV_per_atom": 3, "magnetic_order": "none"}, "notes_on_the_results": {"notes": ["Aligned by the mean electrostatic potential, HSE06's valence-band top lies 0.22 eV below r²SCAN+rVV10's, and its conduction-band bottom 0.18 eV above r²SCAN+rVV10's, whose gap is 1.13 eV with the supercell's settings. These values leave out spin–orbit coupling, which narrows the ground state's gap by 0.13 eV. Unless it is said below, a deep level stays put while those edges move, so its depth changes by that edge's shift.", "No positive state was found to be stable in the gap (though the crossing (+1/0) lies only 0.14 eV inside the valence band).", "At a charge of 0, it has 3 S at 2.28 to 2.35 Å, 1 Se at 2.43 Å and 2 W at 2.61 Å, where W had 4 S at 2.41 Å and 2 Se at 2.53 Å (of which 1 Se is now 3.19 Å away and 1 S is now 3.06 Å away), and lies 0.8 Å off the site. At a charge of −1, with one unpaired electron and 63% of the atoms' spin on two W, it has 3 S at 2.29 to 2.34 Å, 1 Se at 2.43 Å and 2 W at 2.61 Å, where W had 4 S at 2.41 Å and 2 Se at 2.53 Å (of which 1 Se is now 3.19 Å away and 1 S is now 3.06 Å away), and lies 0.8 Å off the site. At a charge of −2, it has 3 S at 2.32 Å, 1 Se at 2.45 Å and 2 W at 2.60 Å, where W had 4 S at 2.41 Å and 2 Se at 2.53 Å (of which 1 Se is now 3.18 Å away and 1 S is now 3.11 Å away), and lies 0.8 Å off the site.", "These energies put the crystal 3 meV per atom above its competing phases of other formulas, which is within the functional's error, so it is taken as level with them, which narrows the chemical potentials' range or fixes them.", "At a charge of −1 the defect can capture a hole from the valence-band top, which frees 0.77 eV. The atoms then move, by 0.6 amu^½ Å in mass-weighted distance, and give 0.03 eV to phonons, so the emission peaks at 0.74 eV. They relax too little within the cell for the phonons' energy to be told from noise, but by a classical estimate the band is 0.09 eV wide at half its height at 300 K. As it came, that energy is 36 meV, for a Huang–Rhys factor of 0.8, which is only for information. The two states' parabolas cross 4.9 eV up, which is the classical barrier to capture without light. Any error in HSE06's gap passes into these energies. With so little relaxation the barrier can't be told from noise either. In our tests in GaN, this method's emission peaks were 0.15 to 0.9 eV too low.", "That near the conduction-band bottom, and at so high a charge, (−1/−2) may not lie in the gap at all, given the error of the correction for the cell's size.", "With the Fermi level at the valence-band top, the formation energy is 5.33 eV at a charge of +2 and 10.83 eV at −4. By these runs those charges are never stable, and in a larger cell the defect may not keep them.", "The remaining notes are on the crystal's structure and ground state.", "The crystal's relaxation moved far from the starting structure."]}, "run_times": {"this_property": ["Our DFT code, r²SCAN single point, 2 runs (6 atoms): 7 s (72 k-points) and 13 s (320 k-points) on 4 vCPUs (AMD EPYC).", "Our DFT code, r²SCAN single point with band energies, 3 runs (6 atoms): from 6 s (180 k-points, bands at 4 k-points) to 18 s (72 k-points, bands at 165 k-points) on 4 vCPUs (AMD EPYC), summing to 33 s.", "Our DFT code, HSE06 single point with band energies (6 atoms, 144 k-points, bands at 3 k-points): 67 s on 16 vCPUs (AMD EPYC).", "Our DFT code, r²SCAN DFPT Γ-point phonons, permittivity and Born charges with their ground state (6 atoms, 140 k-points, further k-points of its own for the field's response): 30 s on 16 vCPUs (AMD EPYC).", "pydefect, finite-size charge corrections, 29 runs: 1 to 3 s each on 4 vCPUs (AMD EPYC), summing to 63 s.", "Its runs, timed or not, include those on the perfect crystal, and any on an element, but not those behind its hull of competing phases."]}}